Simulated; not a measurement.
{"material": "amorphous Ge₁₄Se₆₅S₂₁", "family": "selector and phase-change alloys", "design": {"base": "Se", "second": "S", "second_percent": 21, "third": "Ge", "third_percent": 14, "fourth": null, "fourth_percent": 0}, "nominal_atomic_percent": {"Ge": 14.0, "S": 21.0, "Se": 65.0}, "method": "One cell of this glass, which learned potentials quenched from the melt and DFT then relaxed. One cell's values scatter about the glass's. The melts were cooled under a load, which was chosen to bring six trial glasses near their measured densities. So fast a quench leaves more disorder than a real glass has, and the composition may really crystallise or unmix. VASP then calculated the cells in r²SCAN+rVV10 at one k-point, without spin. A cell counts as relaxed if no force is over 0.15 eV/Å. A learned potential proposes how the ions follow a strain or a field, and directions in which it slides are pinned. That can leave one cell's modulus a fifth too high. The moduli are Voigt's averages, an upper bound. Neighbours are counted within 0.4 Å of the sum of their covalent radii but not across four-membered rings, and their means are over the atoms. The mean bond length averages each kind of bond's median. The formation energy is from the elements' crystals and molecules, whose runs had their own cutoff and k-meshes, with no correction. The electrons' responses are plain r²SCAN's. The spectrum is of independent electrons on a finer mesh, with the empty bands raised by HSE06's shift. Tauc's line is fitted where α is 100,000 to 400,000 per cm. The index is at 1550 nm, from that spectrum alone. The index leaves out the defects' absorption, below the Tauc gap or under 0.25 eV in r²SCAN. A nearly gapless cell's index can be a fifth from the others'.", "check_against_measurements": {"summary": "Against measurements on chalcogenide films and glasses, this method's mean error, and its root-mean-square error in a change, were: density 3% low and 4% (32 cases, and 1 with no value); Young's modulus 14% low and 20% (32 cases); index 7% high and 11% (18 cases); dielectric constant κ 4% high and 24% (8 cases, and 2 with no value); Tauc gap 22% low and 29% (27 cases). Over amorphous materials of all sorts, they were 1% high and 2% for 50 bond lengths, and 1% high and 13% for 53 coordination numbers. Between like materials the Tauc gap did no better than predicting no change. There were too few cases to judge dielectric constant κ. No formation energy or thermal conductivity was compared.", "properties": {"density": {"bar": "met", "least_change_taken_as_resolved": "10%"}, "Young's modulus": {"bar": "missed, with an error in a change of 20%, against a bar of 13% and 44% for predicting no change", "least_change_taken_as_resolved": "22%"}, "refractive index": {"bar": "missed, with an error in a change of 11%, against a bar of 3.5% and 22% for predicting no change", "least_change_taken_as_resolved": "13%"}, "mean bond length": {"bar": "missed, with an error in a change of 2.7% among films, against a bar of 2% and 22% for predicting no change", "least_change_taken_as_resolved": "4%"}, "mean coordination number": {"bar": "missed, with an error in a change of 13% (15% among films), against a bar of 10% and 69% for predicting no change", "least_change_taken_as_resolved": "17%"}}, "failed": {"Tauc gap, between like materials": "an error in a change of 29%, against a bar of 9% and 24% for predicting no change"}}, "atoms_in_the_cell": {"Ge": 14, "S": 21, "Se": 65}, "density_g_per_cm3": 3.688, "youngs_modulus_gpa": 7.915, "mean_coordination": 2.28, "mean_bond_length_angstrom": 2.318, "formation_energy_ev_per_atom": -0.035, "static_dielectric_constant": 6.69, "refractive_index": 2.364, "tauc_gap_ev": 1.856, "bulk_modulus_gpa": 8.365, "shear_modulus_gpa": 2.948, "electronic_dielectric_constant": 5.551, "hse06_gap_between_levels_at_gamma_ev": 2.068, "failures": [], "structure_from_the_learned_potential": {"cubic_cell_side_angstrom": 14.465, "positions_angstrom": {"Ge": [[10.442, 10.311, 3.111], [10.479, 13.426, 12.001], [12.499, 14.42, 8.05], [13.357, 11.956, 10.717], [2.279, 6.664, 4.84], [4.59, 1.13, 8.177], [9.814, 8.246, 8.867], [12.783, 8.375, 10.52], [10.748, 5.921, 11.584], [7.18, 9.674, 8.365], [6.423, 2.02, 0.985], [7.309, 1.919, 6.152], [5.03, 12.3, 9.506], [3.227, 1.065, 1.249]], "S": [[11.313, 4.631, 2.849], [10.463, 12.125, 7.399], [11.518, 7.341, 3.971], [8.484, 9.491, 10.181], [3.124, 5.306, 13.515], [10.969, 3.196, 4.23], [4.437, 2.966, 1.37], [11.214, 11.519, 11.117], [10.282, 13.959, 8.297], [5.2, 14.456, 10.014], [11.59, 9.262, 4.754], [4.531, 13.848, 0.623], [8.06, 3.298, 1.787], [5.034, 8.994, 8.463], [1.769, 6.333, 12.451], [4.941, 6.931, 8.302], [11.867, 9.072, 8.601], [12.739, 4.751, 6.574], [10.859, 4.128, 6.085], [2.549, 4.867, 6.207], [13.685, 6.364, 10.023]], "Se": [[6.283, 3.697, 4.944], [9.27, 0.767, 5.433], [8.239, 6.448, 3.604], [0.044, 9.899, 11.088], [12.125, 11.912, 2.411], [2.656, 13.208, 7.077], [0.755, 9.846, 5.372], [1.632, 1.376, 13.98], [3.921, 8.4, 4.743], [12.121, 0.627, 11.628], [2.932, 6.823, 10.583], [8.401, 13.922, 10.981], [2.374, 0.323, 3.344], [0.971, 11.872, 0.256], [14.044, 1.541, 0.613], [6.828, 6.312, 9.27], [3.891, 3.712, 11.966], [8.918, 0.134, 3.179], [5.728, 9.72, 1.203], [6.65, 6.774, 11.612], [2.89, 9.778, 6.355], [5.54, 0.345, 6.149], [8.292, 11.103, 3.765], [2.278, 12.533, 12.859], [7.729, 2.556, 8.394], [9.996, 8.803, 1.343], [12.866, 14.331, 5.685], [2.438, 10.808, 1.712], [6.264, 14.332, 2.014], [2.315, 5.655, 2.694], [1.187, 2.228, 3.921], [12.984, 2.067, 9.001], [2.706, 4.513, 10.125], [5.449, 11.126, 11.577], [9.945, 12.988, 14.256], [9.585, 1.727, 1.554], [7.282, 5.715, 5.598], [11.151, 12.675, 5.349], [13.818, 12.504, 8.483], [2.24, 0.906, 7.915], [5.491, 3.258, 8.779], [9.458, 4.919, 13.3], [13.706, 3.869, 0.452], [6.146, 6.277, 2.389], [2.555, 8.747, 0.593], [3.224, 10.514, 11.91], [14.075, 13.771, 12.096], [6.656, 1.745, 13.095], [9.91, 5.896, 9.351], [2.727, 11.831, 8.986], [0.274, 7.583, 5.752], [7.583, 11.09, 1.482], [12.025, 7.71, 1.84], [7.284, 4.665, 12.338], [7.148, 13.89, 12.948], [13.547, 4.671, 2.633], [6.491, 7.574, 0.531], [3.188, 3.366, 4.767], [13.997, 2.996, 7.058], [11.961, 11.742, 0.128], [12.934, 4.964, 11.555], [8.647, 8.639, 6.815], [1.02, 7.333, 1.625], [11.184, 8.157, 12.241], [6.677, 11.924, 7.819]]}}, "structure_relaxed_by_dft": {"cubic_cell_side_angstrom": 14.538, "positions_angstrom": {"Ge": [[10.596, 10.434, 3.155], [10.511, 13.406, 12.059], [12.662, 14.448, 8.117], [13.449, 11.994, 10.766], [2.272, 6.705, 4.775], [4.638, 1.142, 8.288], [9.906, 8.307, 8.94], [12.87, 8.416, 10.631], [10.774, 5.996, 11.693], [7.256, 9.707, 8.367], [6.431, 2.064, 0.878], [7.305, 1.972, 6.207], [5.087, 12.327, 9.542], [3.184, 1.177, 1.114]], "S": [[11.274, 4.61, 3.042], [10.641, 12.202, 7.232], [11.499, 7.426, 4.106], [8.529, 9.539, 10.221], [3.038, 5.33, 13.618], [10.981, 3.13, 4.391], [4.446, 3.07, 1.176], [11.301, 11.536, 11.145], [10.435, 13.934, 8.287], [5.231, 14.483, 10.102], [11.855, 9.363, 4.712], [4.474, 14.004, 0.473], [8.064, 3.306, 1.778], [5.118, 8.995, 8.357], [1.743, 6.399, 12.529], [5.058, 6.923, 8.306], [11.97, 9.118, 8.695], [12.888, 4.68, 6.706], [11.023, 4.033, 6.264], [2.524, 4.936, 6.192], [13.708, 6.37, 10.13]], "Se": [[6.277, 3.72, 4.959], [9.219, 0.703, 5.534], [8.299, 6.466, 3.548], [0.072, 9.941, 11.18], [12.158, 12.105, 2.328], [2.702, 13.27, 7.181], [0.726, 9.904, 5.289], [1.534, 1.533, 13.971], [3.902, 8.439, 4.606], [12.163, 0.549, 11.745], [2.881, 6.794, 10.645], [8.434, 13.917, 11.007], [2.331, 0.451, 3.215], [1.053, 11.934, 0.145], [14.037, 1.539, 0.587], [6.894, 6.36, 9.362], [3.827, 3.725, 12.103], [8.774, 0.138, 3.29], [5.817, 9.81, 1.426], [6.579, 6.784, 11.693], [2.878, 9.876, 6.193], [5.546, 0.376, 6.235], [8.454, 11.084, 4.025], [2.354, 12.516, 12.788], [7.757, 2.625, 8.445], [9.992, 8.9, 1.44], [13.133, 14.464, 5.769], [2.51, 10.859, 1.606], [6.162, 14.47, 1.912], [2.244, 5.702, 2.606], [1.17, 2.362, 3.83], [13.181, 1.998, 9.123], [2.642, 4.446, 10.257], [5.545, 11.164, 11.618], [9.871, 12.868, 14.263], [9.581, 1.704, 1.726], [7.263, 5.782, 5.522], [11.33, 12.937, 5.255], [13.932, 12.497, 8.52], [2.28, 0.879, 8.074], [5.522, 3.29, 8.88], [9.426, 5.119, 13.449], [13.577, 3.848, 0.521], [6.294, 6.248, 2.232], [2.513, 8.766, 0.511], [3.366, 10.465, 11.998], [14.155, 13.805, 12.15], [6.832, 1.763, 13.077], [9.983, 5.955, 9.453], [2.787, 11.85, 9.057], [0.276, 7.628, 5.695], [7.606, 11.247, 1.797], [11.887, 7.58, 1.919], [7.318, 4.701, 12.44], [7.256, 13.956, 13.021], [13.485, 4.684, 2.705], [6.603, 7.769, 0.525], [3.177, 3.385, 4.808], [14.243, 2.99, 7.25], [11.972, 11.718, 0.059], [12.958, 5.018, 11.693], [8.778, 8.667, 6.862], [0.959, 7.413, 1.611], [11.237, 8.24, 12.331], [6.729, 11.964, 7.836]]}}, "run_times": ["melt and quench on a learned NEP in LAMMPS, and an anneal on PET-MAD-S 1.6, 6 runs (100 atoms): 856 to 919 s each on 4 vCPUs (AMD EPYC).", "r²SCAN+rVV10 relaxation in VASP, 6 runs (100 atoms): 523 to 2,269 s each on 16 vCPUs (AMD EPYC, Intel Xeon).", "r²SCAN response to a field in VASP, 4 runs (100 atoms): 1,241 to 2,658 s each on 16 vCPUs (AMD EPYC, Intel Xeon).", "r²SCAN+rVV10 force constants in VASP, 4 runs (100 atoms): 645 to 977 s each on 16 vCPUs (AMD EPYC).", "r²SCAN+rVV10 elastic constants in VASP, 6 runs (100 atoms): 992 to 1,893 s each on 16 vCPUs (AMD EPYC, Intel Xeon).", "HSE06 levels in VASP, 4 runs (100 atoms): 175 to 280 s each on 16 vCPUs (AMD EPYC, Intel Xeon).", "r²SCAN optical spectrum in VASP, 4 runs (100 atoms): 533 to 637 s each on 16 vCPUs (AMD EPYC, Intel Xeon)."]}